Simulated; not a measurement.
{"formula": "KSr2YBr8", "space_group": "P2/m", "property": "effective masses", "method": {"name": "r²SCAN+rVV10 without spin–orbit coupling or phonons, as the bare bands' conductivity masses, averaged over each edge's carriers at 300 K", "program": "The DFT code and BoltzTraP2 26.3.1"}, "notes": ["A carrier's mass is the harmonic mean over directions.", "The distance to the next band is the least at one k-point, among the states within 0.1 eV of the edge.", "A density-of-states mass gives the effective density of states at 300 K, and can lie under the conductivity mass where a band isn't parabolic.", "Coordinates of k are in the reciprocal axes of the conventional cell.", "The remaining notes are on the crystal's structure and ground state.", "The gap of a halide in r²SCAN+rVV10 is typically 25 to 35% too narrow, by our tests."], "caution": "Some of these results are doubtful; see the notes after them.", "values": {"electron_mass_mₑ": 6.7, "electron_masses_by_direction_mₑ": {"at 18° from [101]": 3.6, "at 21° from [10−1]": 8.0, "along b": 26}, "electron_density_of_states_mass_mₑ": 12, "effective_density_of_conduction_states_at_300_K_per_cm3": 1e+21, "conduction_bottom_at": "zone-boundary point k = (0, 0, 0.5)", "distance_to_the_next_conduction_band_eV": 0.0, "hole_mass_mₑ": 15, "hole_masses_by_direction_mₑ": {"at 19° from the normal to the bc plane": 9.3, "at 19° from c": 19, "along b": 26}, "hole_density_of_states_mass_mₑ": 11, "effective_density_of_valence_states_at_300_K_per_cm3": 9.6e+20, "valence_top_at": "near k = (0.2, 0.5, 0.21)", "distance_to_the_next_valence_band_eV": 0.15}, "structure": {"cell": {"a": 6.713, "b": 9.208, "c": 7.043, "beta": 89.88}, "sites": [["K", "1a", 0, 0, 0], ["Sr", "2l", 0.5, 0.2488, 0.5], ["Y", "1b", 0, 0.5, 0], ["Br", "2m", 0.2538, 0, 0.6326], ["Br", "2n", 0.2392, 0.5, 0.6647], ["Br", "4o", 0.243, 0.2833, 0.1465]], "relaxed_in": "r²SCAN+rVV10", "starting_structure": "a calculated one from the Alexandria database"}, "ground_state": {"method": "r²SCAN+rVV10", "program": "dft", "energy_above_hull_meV_per_atom": 61, "magnetic_order": "none"}, "notes_on_the_results": {"notes": ["Two bands meet at the conduction bottom, to within 5 meV.", "With spin–orbit coupling the valence top is at Γ, so the holes' masses may differ from these.", "A check of the slopes at some points suggests that the interpolation makes the electrons about 8% too heavy."], "on_the_method": {"known_error": "We have no test on bands as narrow as its electrons' and holes', whose masses depend strongly on the functional, and whose real carriers often hop as small polarons."}}, "run_times": {"this_property": ["r²SCAN+rVV10 single point with band energies, 5 runs (12 atoms, 24 k-points): from 7 s (bands at 40 k-points) to 25 s (bands at 320 k-points) on 16 vCPUs (Intel Xeon), summing to 87 s.", "r²SCAN+rVV10 single point with band energies (12 atoms, 24 k-points, bands at 1 k-point): 10 s on 4 vCPUs (Intel Xeon).", "BoltzTraP2, band interpolation and Boltzmann transport (12 atoms, 9 bands, 520 irreducible k-points): 4 s on 4 vCPUs (Intel Xeon).", "Together these used 24 vCPU-minutes."]}}